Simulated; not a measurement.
{"formula": "Y2CoRhAl", "space_group": "Imm2", "property": "magnetic moments under pressure", "method": {"name": "r²SCAN, from cells of slightly less and more volume with the shape and atoms relaxed, at 0 K", "program": "dft", "known_error": "In our tests of r²SCAN on three strongly magnetic metals, the net moment's fall with pressure was within 12% of the measured one in two of them, but three times too small in YFe₂, and in 29 crystals whose d ln m/d ln V was 1 or more, another meta-GGA found no magnetic order in half, and typically differed by a factor of two in the rest."}, "notes": ["The remaining notes are on the crystal's structure and ground state.", "r²SCAN puts the magnetic metals Cr, Fe and Co too low in energy beside many of their compounds, so one that has been made can seem unstable, most of all where that element is among its competing phases."], "caution": "The crystal's structure or ground state is in some doubt; see the notes after the results.", "structure": {"cell": {"a": 4.015, "b": 8.463, "c": 5.718}, "sites": [["Y", "4d", 0, 0.3009, 0], ["Co", "2a", 0, 0, 0.2525], ["Rh", "2a", 0, 0, 0.7368], ["Al", "2b", 0, 0.5, 0.5101]], "relaxed_in": "r²SCAN", "starting_structure": "a calculated one from the Open Quantum Materials Database"}, "values": {"log_moment_slope_with_log_volume": 5.68, "hydrostatic_bulk_modulus_GPa": 91.0}, "ground_state": {"method": "r²SCAN", "program": "dft", "energy_above_hull_meV_per_atom": 38, "magnetic_order": "antiferromagnetic"}, "notes_on_the_results": {"notes": ["With 2% less and more volume (steps of 0.02 in ln V), and the shape and atoms relaxed, in the same magnetic order, the pressure changes by +1.89 and −1.75 GPa, which is a bulk modulus of 91.0 GPa. Each 1% of volume changes a by 0.13%, b by 0.48% and c by 0.39%.", "The integral of the spin density's size, which is 0.35 μB per atom, changes by −12.24% when squeezed and by +10.47% when stretched, so d ln m/d ln V is 5.68.", "The remaining notes are on the crystal's structure and ground state.", "Only some starts reach its moments, and DFT often gives such a metal moments that the real one lacks, so this one's may not be real."]}, "run_times": {"this_property": ["r²SCAN relaxation in a fixed cell, 7 runs (10 atoms, 432 k-points, spin-polarised): from 37 s (2 steps) to 61 s (3 steps) on 16 vCPUs (AMD EPYC), summing to 6.0 min."]}}